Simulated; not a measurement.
{"formula": "SnTaS2", "space_group": "P6_3/mmc", "property": "pair of antisites", "of": {"defect": "Sn and Ta on each other's sites", "charge": 0}, "method": {"name": "r²SCAN supercell, relaxed in a fixed cell", "program": "dft", "known_error": "It wasn't checked against measurement; in our tests larger cells changed it by up to 0.52 eV, and may change it by more where the two atoms aren't neighbours or leave their sites."}, "notes": ["Two nearby atoms of unlike elements, from among Sn and Ta, were exchanged in a supercell of 72 atoms that repeats every 10.0 Å, and all atoms were relaxed in the fixed cell.", "The values leave out spin–orbit coupling."], "values": {"energy_to_exchange_two_nearby_atoms_eV": 6.06}, "structure": {"cell": {"a": 3.328, "c": 17.516}, "sites": [["Sn", "2a", 0, 0, 0], ["Ta", "2c", "1/3", "2/3", 0.25], ["S", "4e", 0, 0, 0.1615]], "relaxed_in": "r²SCAN", "starting_structure": "a measured one from the Crystallography Open Database"}, "ground_state": {"method": "r²SCAN", "program": "dft", "energy_above_hull_meV_per_atom": 2, "magnetic_order": "none"}, "notes_on_the_results": {"notes": ["The pair is Sn–Ta (4.78 Å), whose exchange takes 6.06 eV.", "The mean distance to the atoms that were nearest to each site goes from 2.83 to 2.60 Å with Ta on Sn's site (2 S) and from 2.47 to 2.59 Å with Sn on Ta's site (6 S, which end at 2.53 to 2.69 Å).", "The exchanged atoms' moments: Ta +1.0 μB, against +0.0 on its own site. Each is counted in a sphere whose size follows the atom's shortest bond, so part of a change can come from that. It has a moment of 2.44 μB.", "The final run's finer k-points raised the swap's energy by 0.42 eV, which is included. A learned potential (PET-OMat) gave DFT its first guess, and found no other low minimum by pushing the atoms around this pair, leaving aside any in which it goes back.", "The remaining notes are on the crystal's structure and ground state.", "Spin–orbit coupling takes the ground state's density of states at the Fermi level from 0.25 to 0.31 per eV per atom."]}, "run_times": {"this_property": ["The learned potential PET-OMat, relaxations of a supercell with an antisite pair (72 atoms, 1 defect position): 32 s on 16 vCPUs (Intel Xeon).", "r²SCAN relaxation in a fixed cell, 3 runs (72 atoms, 18 k-points): from 55 s (7 steps) to 3.5 min (spin-polarised, 7 steps) on 16 vCPUs (AMD EPYC), summing to 6.2 min.", "r²SCAN single point, 2 runs (72 atoms, spin-polarised): 1.8 min (18 k-points) and 7.9 min (144 k-points) on 16 vCPUs (AMD EPYC).", "r²SCAN single point, 2 runs (8 atoms): 11 s (162 k-points) and 26 s (1,296 k-points) on 4 vCPUs (AMD EPYC).", "Together these used 4.4 vCPU-hours.", "Its runs, timed or not, include those on the perfect crystal."]}}